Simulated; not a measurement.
{"property": "core-level binding energies and their shifts (XPS)", "surface": "bare Si(111), with adatoms and rest atoms (2×2)", "species": "ZrCl4 (zirconium tetrachloride), after a reaction on the surface. It is split into Cl3Zr (bonded to the surface's Si) and Cl (bonded to the surface's Si). Within the adsorbate 1 Zr–Cl bond opened.", "structure_from": "r²SCAN+rVV10 in our DFT code relaxed it, after a search with a learned potential. That search was for the whole adsorbate and met this product on the way, so other products may lie lower, and the barrier to it wasn't calculated. In that functional it lies at -1.64 eV from the clean slab and the free adsorbate.", "series": ["Core levels of the products of the adsorption of the compounds MCl4 on bare Si(111), with adatoms and rest atoms (2×2), changing the central atom M", "Core levels of the products of the adsorption of ZrCl4 on Si(111), changing how the surface is ended"], "slab": "The slab was cut from the bulk crystal, with 3 bilayers, adatoms on T4 sites and an H-capped back. The lowest bilayer and its H are held. Here its cell has 75 Si, 12 H, Zr and 4 Cl in all, on 1.54 nm², which makes 0.65 of the added species per nm². The (2×2) pattern is a model of the real face's larger 7×7 reconstruction.", "definition": "A binding energy is the energy that takes one electron out of that atom's core shell, with the other electrons relaxed and the nuclei held, as in the main line of an X-ray photoelectron spectrum (XPS). It counts from the clean face's vacuum level, with the substrate's own lines held where they are on the clean face, as spectra are aligned in practice. A measured spectrum counts from the sample's Fermi level, and so lies several eV lower, so it's the distances between the lines here, the substrate's included, that compare with one. A shift is this line less the other, so that a positive one is a higher binding energy. Its initial-state part is the change in the depth of the shell's Kohn–Sham level without a hole, and its final-state part is the rest, which is negative where the hole is better screened. Satellites, multiplets and vibrations are left out.", "method": "Plane-wave PAW DFT in VASP 6.6.1, in r²SCAN, HSE06 and PBEsol, all on that one structure, with a cutoff of 450 eV, real-space projectors, Gaussian smearing of 0.05 eV, a shifted 2×2 mesh, and the Coulomb kernel cut off across the vacuum. The PAW files are Si_GW, H, Zr_sv and Cl_GW. Each energy is the difference of two self-consistent total energies, with and without the hole (ΔSCF). The hole is spherical and has no spin, and the rest of the core is frozen. The runs have no spin. The electron leaves the slab. Our own classical correction turns the thin slab, with a hole in every cell, into a thick solid with one hole. It treats the hole as a charge in a layered dielectric (after Komsa and Pasquarello, Phys. Rev. Lett. 110, 095505, 2013), whose permittivity is the slab's own answer to a field in r²SCAN. With a hole the bands' fillings are held, with few or no empty bands, so VASP's warnings of too few bands and of their order are expected. The energy is minimised until a step gains under 3 meV, or for at most 16 steps (twice, if those still gain over 30), in PBEsol from the ground state's orbitals, and then in each other functional from the last one's. That aims at the state which grows out of the ground state, though where the hole pulls an empty level down, electrons can drift into it. HSE06 took one point of that mesh, plus r²SCAN's change from there to the whole mesh. Charges are Bader's, from critic2, and count the hole's own. They're only a rough guide to a shift, since a hole makes its atom's basin swell, and the border between two atoms of one element moves easily. So a species' gain of Bader electrons overstates what the hole draws from the slab, most of all where its atom is bonded to the surface. A bond here is a distance within about 0.4 Å of the sum of two covalent radii.", "scale": "The calculation gives only differences, so each functional is made to match one measured line of each element, which no shift depends on: Zr 3d5/2 at 178.8 eV from the Fermi level in zirconium (as given by the X-Ray Data Booklet), with HSE06 made to match r²SCAN on ZrCl4 gas instead; Cl 2p3/2 at 207.39 eV in HCl gas (as given by Beach, 1985); Si 2p3/2 at 107.1 eV in SiH4 gas (our estimate from the 107.3 eV that Ozaki et al., 2016 give for Si 2p, which we take for the doublet's centre). ", "known_errors": "Our lab check was on bare and ended faces of Si, Ge, diamond and SiC, small organic molecules on Si and Ge, and bare III–V faces. r²SCAN missed 31 measured shifts between two lines of one element in one sample by 0.12 eV on average, or 25% of their mean size (HSE06 by 0.12 eV and PBEsol by 0.14 eV), and by 0.6 at most, and had the right sign in 24 of the 25 of 0.2 eV or more. It missed 6 distances between lines of unlike elements by 0.17 eV on average, or 0.06% (HSE06 by 0.16 eV and PBEsol by 0.24 eV), and by 0.3 at most. In a change of those from one species or surface to another it missed by 0.23 eV, or 25% of the changes' mean size. That met our own marks. It had no case like this one, with such a species on this sort of substrate, so these values' errors may be larger. A transition metal's own line in a compound is less sure: r²SCAN missed 6 measured shifts of Ti, Cr, Fe and Co between gases by 0.45 eV on average, or 18% (HSE06 by 0.30 eV). The scale of Zr is set in a metallic crystal, and carries over to other materials less well. On such scales r²SCAN's binding energies of gases were off from measurements by -0.1 to +0.1 eV for Sn, -1.2 to -0.3 eV for Ti, -1.1 to -0.3 eV for Cr, +0.3 to +0.4 eV for Fe and +0.2 to +0.9 eV for Co (at most 0.3%), and no other element was tested. A distance between such a line and another element's has that error too, and shifts between like compounds should be surer. On the molecules by which we chose the PAW files, r²SCAN's shifts differed on average from those of all-electron PySCF, whose whole core relaxes, by 0.05 eV for Zr (2%; 4 molecules; 0.05 eV in the final-state part alone), 0.09 eV for Cl (3%; 7 molecules; 0.03 eV in the final-state part alone) and 0.18 eV for Si (7%; 6 molecules; 0.11 eV in the final-state part alone). In tests on a few insulators and semiconductors, a line moved by 0.03 eV on average and 0.16 at most with the holes twice as far apart, at the same coverage (21 holes, in PBEsol); by 0.03 eV on average and 0.10 at most with a thicker slab (9 holes, in PBEsol); by 0.01 eV on average and 0.08 at most with a finer k-mesh (15 holes, in PBEsol); by 0.03 eV on average and 0.13 at most with a cutoff of 600 eV and exact projectors (9 holes, in r²SCAN). No shift of a surface species from a free molecule was checked against measurements, and such a one also has the error of the face's vacuum level. The lines are for this coverage, and include the field of the species in the other cells. In three PBEsol tests outside metals, a quarter of the coverage moved a line by 0.14 to 0.37 eV, or 14 to 27% of the species' change to the vacuum level. A line also depends on its structure: bonds 0.02 Å shorter moved one molecule's Hf 4f by 0.22 eV.", "substrate": {"about": "Its own lines are of a hole on one atom near the clean slab's middle, which is only 4 Å under its outermost atoms, moved by their initial-state shifts to the mean of that element's atoms there.", "binding_energy_eV": {"Si 2p3/2": {"r²SCAN": 104.08, "HSE06": 104.1, "PBEsol": 104.23}}, "electronic_permittivity_in_the_slab's_middle_in_r²SCAN": 14.3, "change_of_the_vacuum_level_from_the_clean_face's_in_r²SCAN_eV": 0.46}, "lines": [{"line": "Zr 3d5/2", "atom": "Zr1", "which_is": "Zr in Cl3Zr, bonded to 3 Cl, and to 2 Si of the surface", "atoms_like_it_with_itself": 1, "bond_lengths_ang": {"Cl": [2.33, 2.34, 2.41], "surface Si": [2.74, 2.87]}, "height_over_the_clean_face's_outermost_heavy_atom_ang": 1.8, "doubt": "Its energy was slow to settle, probably as electrons drifted into a level that the hole pulls down. So every functional's value may include some or all of that transfer, and a measured line may be split, or lie higher. ", "binding_energy_eV": {"r²SCAN": 185.7, "HSE06": 185.56, "PBEsol": 185.44}, "shifts": [{"from": "free ZrCl4's Zr bonded to 4 Cl", "eV": {"r²SCAN": -3.65, "HSE06": -3.79, "PBEsol": -3.51}, "initial-state_part_in_r²SCAN_eV": -1.13, "final-state_part_in_r²SCAN_eV": -2.52}], "in_r²SCAN": {"bader_charge_without_and_with_the_hole_e": [2.08, 1.79], "species'_gain_of_bader_electrons_with_the_hole": 0.82, "correction_for_the_hole's_images_already_included_eV": 2.06}}, {"line": "Cl 2p3/2", "atom": "Cl2", "which_is": "Cl, bonded to Si of the surface", "atoms_like_it_with_itself": 1, "bond_lengths_ang": {"surface Si": [2.09]}, "height_over_the_clean_face's_outermost_heavy_atom_ang": 0.9, "binding_energy_eV": {"r²SCAN": 203.93, "HSE06": 203.85, "PBEsol": 203.87}, "shifts": [{"from": "free ZrCl4's Cl bonded to Zr", "eV": {"r²SCAN": -2.07, "HSE06": -2.18, "PBEsol": -2.14}, "initial-state_part_in_r²SCAN_eV": -0.27, "final-state_part_in_r²SCAN_eV": -1.8}], "in_r²SCAN": {"bader_charge_without_and_with_the_hole_e": [-0.76, -0.04], "species'_gain_of_bader_electrons_with_the_hole": 0.22, "correction_for_the_hole's_images_already_included_eV": 2.0}}, {"line": "Cl 2p3/2", "atom": "Cl3", "which_is": "Cl in Cl3Zr, bonded to Zr", "atoms_like_it_with_itself": 3, "bond_lengths_ang": {"Zr": [2.34]}, "height_over_the_clean_face's_outermost_heavy_atom_ang": 3.3, "binding_energy_eV": {"r²SCAN": 203.45, "HSE06": 203.42, "PBEsol": 203.51}, "shifts": [{"from": "free ZrCl4's Cl bonded to Zr", "eV": {"r²SCAN": -2.54, "HSE06": -2.61, "PBEsol": -2.5}, "initial-state_part_in_r²SCAN_eV": -0.86, "final-state_part_in_r²SCAN_eV": -1.68}], "in_r²SCAN": {"bader_charge_without_and_with_the_hole_e": [-0.6, 0.07], "species'_gain_of_bader_electrons_with_the_hole": 0.39, "range_of_the_like_atoms'_initial-state_shifts_from_this_one_eV": [-0.02, 0.16], "correction_for_the_hole's_images_already_included_eV": 2.36}}, {"line": "Si 2p3/2", "atom": "Si4", "which_is": "surface Si bonded to 3 Si, and to Zr of the species", "atoms_like_it_with_itself": 1, "bond_lengths_ang": {"Si": [2.4, 2.41, 2.41], "species Zr": [2.87]}, "height_over_the_clean_face's_outermost_heavy_atom_ang": -1.1, "binding_energy_eV": {"r²SCAN": 103.89, "HSE06": 103.94, "PBEsol": 104.08}, "shifts": [{"from": "the substrate's own line", "eV": {"r²SCAN": -0.19, "HSE06": -0.17, "PBEsol": -0.15}, "initial-state_part_in_r²SCAN_eV": -0.11, "final-state_part_in_r²SCAN_eV": -0.08}], "in_r²SCAN": {"bader_charge_without_and_with_the_hole_e": [-0.2, -1.25], "correction_for_the_hole's_images_already_included_eV": 1.89}}, {"line": "Si 2p3/2", "atom": "Si5", "which_is": "surface Si bonded to 3 Si, and to Zr of the species", "atoms_like_it_with_itself": 1, "bond_lengths_ang": {"Si": [2.45, 2.45, 2.57], "species Zr": [2.74]}, "height_over_the_clean_face's_outermost_heavy_atom_ang": 0.3, "binding_energy_eV": {"r²SCAN": 104.44, "HSE06": 104.57, "PBEsol": 104.57}, "shifts": [{"from": "the substrate's own line", "eV": {"r²SCAN": 0.36, "HSE06": 0.47, "PBEsol": 0.35}, "initial-state_part_in_r²SCAN_eV": 0.45, "final-state_part_in_r²SCAN_eV": -0.09}], "in_r²SCAN": {"bader_charge_without_and_with_the_hole_e": [-0.04, -0.75], "correction_for_the_hole's_images_already_included_eV": 1.89}}, {"line": "Si 2p3/2", "atom": "Si6", "which_is": "surface Si bonded to 3 Si, and to Cl of the species", "atoms_like_it_with_itself": 1, "bond_lengths_ang": {"Si": [2.34, 2.34, 2.34], "species Cl": [2.09]}, "height_over_the_clean_face's_outermost_heavy_atom_ang": -1.2, "binding_energy_eV": {"r²SCAN": 105.0, "HSE06": 105.05, "PBEsol": 105.04}, "shifts": [{"from": "the substrate's own line", "eV": {"r²SCAN": 0.92, "HSE06": 0.95, "PBEsol": 0.82}, "initial-state_part_in_r²SCAN_eV": 0.66, "final-state_part_in_r²SCAN_eV": 0.26}], "in_r²SCAN": {"bader_charge_without_and_with_the_hole_e": [0.56, -0.64], "correction_for_the_hole's_images_already_included_eV": 1.86}}], "agreement_of_the_functionals": {"shifts_whose_sign_they_agree_on": 6, "shifts_whose_sign_they_disagree_on": 0, "their_mean_span": "0.13 eV, or 8% of the shifts' mean size"}, "clean_face's_top_atoms'_binding_energies_in_r²SCAN_eV": ["Si bonded to 4 Si, 0.0 Å deep: 104.58", "Si bonded to 3 Si, 0.7 Å deep: 103.16", "Si bonded to 4 Si, 1.3 Å deep: 104.15", "Si bonded to 4 Si, 1.8 Å deep: 104.14"], "structure": {"about": "In Å, with z along the outward normal. The atoms with lines are numbered, and the rest of the species and the slab's nearest atoms follow.", "cell_ang": [[13.315, 0.0, 0.0], [-6.657, 11.531, 0.0], [0.0, 0.0, 24.0]], "atoms": ["Zr1 0.00 0.00 0.00", "Cl2 -0.30 3.91 -0.85", "Cl3 0.71 1.60 1.56", "Si4 -0.15 0.08 -2.86", "Si5 2.29 0.10 -1.50", "Si6 -0.24 3.93 -2.93", "Cl -2.37 0.29 -0.32", "Cl 0.35 -2.10 0.94", "Si 2.01 3.92 -3.59", "Si -1.33 5.87 -3.63", "Si -1.35 2.00 -3.65", "Si 1.95 0.10 -4.05", "Si -1.27 -1.92 -3.59", "Si 3.09 -1.69 -2.97", "Si 3.11 1.87 -2.97", "Si -3.65 2.12 -3.03"]}, "run_times": ["the ground state of a slab in VASP, in PBEsol and then r²SCAN, with its answer to a field (92 atoms): 946 s on 16 vCPUs (Intel Xeon).", "the ground state of a slab in VASP, in PBEsol and then r²SCAN and then HSE06 (92 atoms): 1,084 s on 16 vCPUs (Intel Xeon).", "a core hole of a slab in VASP, in PBEsol and then r²SCAN, 6 runs (92 atoms): 426 to 516 s each on 16 vCPUs (AMD EPYC, Intel Xeon).", "a core hole of a slab in VASP, in PBEsol and then r²SCAN and then HSE06, 6 runs (92 atoms): 623 to 883 s each on 16 vCPUs (AMD EPYC, Intel Xeon)."]}